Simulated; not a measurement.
{"formula": "CaAlF5", "space_group": "P2_1/c", "property": "surface energy and band edges", "of": {"face": "(0 0 1)", "termination": "F, with F at 0.32 Å and Al at 0.62 Å beneath it as cut"}, "method": {"name": "r²SCAN on a slab, with HSE06 for the band edges that are marked so", "program": "dft", "known_error": "In our tests on ten faces, ionisation energies were on average 0.4 eV off in HSE06 and 0.8 in r²SCAN, and up to 1.1 and 1.7 too low (MgO), and seven faces' affinities 0.3 and 0.4 eV off on average, and up to 0.9 and 1.2; the surface energy is untested."}, "notes": ["The band edges are the crystal's own, and leave out the face's states in the gap.", "The cut parts a slightly buckled plane of atoms, and a face that ends in the whole plane can have very different values.", "The cut breaks 7.6 Ca–F (2.29 to 2.33 Å) and 3.8 Al–F (1.87 Å) bonds per nm², for the two new faces together.", "The slab is bare and stoichiometric. A learned potential (PET-OMat) chose its cut and starting positions, from which r²SCAN relaxed it, with its middle held. A reconstruction may have been missed.", "The remaining notes are on the crystal's structure and ground state.", "The gap of a halide in r²SCAN is typically 25 to 35% too narrow, by our tests."], "caution": "Some of these results are doubtful; see the notes after them.", "structure": {"cell": {"a": 5.334, "b": 9.83, "c": 7.305, "beta": 109.8}, "sites": [["Ca", "4e", 0.0297, 0.0199, 0.2552], ["Al", "4e", 0.3952, 0.247, 0.5996], ["F", "4e", 0.1182, 0.1265, 0.5562], ["F", "4e", 0.1518, 0.1184, 0.0089], ["F", "4e", 0.3418, 0.6383, 0.3616], ["F", "4e", 0.3634, 0.212, 0.341], ["F", "4e", 0.3879, 0.6092, 0.8159]], "relaxed_in": "r²SCAN", "starting_structure": "a calculated one from the Materials Project", "slab": {"atoms": 84, "thickness_A": 20.6, "surface_cell": {"a": 5.33, "b": 9.83, "gamma": 90.0}}}, "values": {"surface_energy_J_per_m2": 0.53, "ionisation_energy_eV": 9.06, "electron_affinity_eV": 0.84, "ionisation_energy_hse06_eV": 10.18, "electron_affinity_hse06_eV": 0.54, "gap_at_face_eV": 7.68, "filled_surface_states_above_valence_top_eV": 0.23, "empty_surface_states_below_conduction_bottom_eV": 0.31, "tensile_surface_stress_averaged_over_directions_N_per_m": 0.7, "outer_atoms_move_out_from_slab_middle_A": {"F": -0.05}}, "ground_state": {"method": "r²SCAN", "program": "dft", "energy_above_hull_meV_per_atom": 7, "magnetic_order": "none"}, "notes_on_the_results": {"notes": ["The lowest of the face's empty states lies only 1.14 eV under the vacuum level, and so may reach well outside the face.", "The gap is wider than any in our tests, so the band edges may be off by more than in those."]}, "run_times": {"this_property": ["The learned potential PET-OMat, first guess at the structure, which DFT may not use (28 atoms): 12 s on 4 vCPUs (AMD EPYC).", "The learned potential PET-OMat, screening and relaxations of candidate slabs, 6 runs: from 13 s (at most 128 atoms) to 9.2 min (at most 128 atoms, 12 faces) on 16 vCPUs, summing to 26 min.", "r²SCAN relaxation in a fixed cell, 8 runs (cell with vacuum): from 22 s (56 atoms, 6 k-points, 5 steps) to 2.4 min (252 atoms, 2 k-points, 6 steps) on 16 vCPUs (AMD EPYC), summing to 7.0 min.", "r²SCAN single point, 13 runs: from 9 s (56 atoms, 3 k-points, cell with vacuum) to 98 s (252 atoms, 3 k-points, cell with vacuum) on 16 vCPUs (AMD EPYC), summing to 6.8 min.", "r²SCAN single point, 2 runs (28 atoms): 21 s (48 k-points) and 22 s (40 k-points) on 4 vCPUs (AMD EPYC).", "r²SCAN single point with band energies, 4 runs (cell with vacuum): from 67 s (84 atoms, 8 k-points, bands at 22 k-points) to 5.3 min (252 atoms, 3 k-points, bands at 9 k-points) on 16 vCPUs (AMD EPYC), summing to 9.1 min.", "r²SCAN single point with band energies, 2 runs (28 atoms, bands at 1 k-point): 13 s (18 k-points) and 13 s (24 k-points) on 4 vCPUs (AMD EPYC).", "HSE06 single point (28 atoms, 18 k-points): 16 s on 16 vCPUs (AMD EPYC).", "HSE06 single point, 4 runs (cell with vacuum): from 38 s (56 atoms, 3 k-points) to 4.5 min (168 atoms, 2 k-points) on 16 vCPUs (AMD EPYC), summing to 7.2 min.", "Together these used 15 vCPU-hours.", "These runs were for 4 cuts of its faces together."]}}